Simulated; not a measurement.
{"material": "amorphous SiO₂/largely crystalline HfO₂ with an oxide layer of 75% Al and 25% V", "family": "dipole layers between amorphous silica and largely crystalline hafnia", "design": {"dopant": "V", "codopant": "Al", "share": 75}, "added_cations_1e14_per_cm2": {"Al": 5.44, "V": 1.81}, "method": "Learned potentials made this structure. NEP89 quenched the two films, and PET-MAD relaxed them, and then, with every mass set to 25 u, melted the middle of the stack at 5000 K, held it at 3200 K for 4.5 ps, cooled it to 1400 K in 9 ps and then to 100 K, and relaxed it. r²SCAN at 500 eV (PAW, Γ point, dipole correction) then relaxed it for up to 12 steps, towards 0.12 eV/Å. Atoms tagged 0 stayed where the potentials put them, and those tagged 2 moved as one body. The undoped stacks' and crystalline oxides' values were calculated beforehand in the DFT code, with the same PAW files. A threshold shift is the vacuum step of a blank, which is the same stack with a layer of HfO₂, less this stack's.", "check_against_measurements": "This method missed its check: for six elements, differences between mean shifts were 0.32 V off, where 0.25 was allowed and predicting no change gives 0.44. That supports a large change's direction, and not its size. The other quantities are unchecked. Measured with Al alone, in other stacks: +40 mV for each 10¹⁴/cm² (Suarez-Segovia et al., IEEE Electron Device Letters), and +0.12 V for 0.56 nm of its oxide (Zheng et al., IEEE Transactions on Electron Devices, 2022). No measured shift was compared for V.", "limits": "There is no silicon channel, gate metal or fixed charge, and the layer was put at the interface by hand. The potentials have no explicit long-range electrostatics. PET-MAD's energies favour large dipoles more than r²SCAN's do, so it probably exaggerates differences between layers. The slab's free faces can set its gap. The melt's height is fixed by an assumed volume for each oxide, which the added thickness mostly repeats.", "note": "This is one small glass. Its step scatters from glass to glass by 0.6 to 1.2 V, depending on the layer, so only the mean of many is a prediction. A state's shares are as the DFT code divides it among the atoms, and another division would give other shares.", "zero_of_the_shifts": "The blank only adds HfO₂ to HfO₂, which should shift nothing, yet its vacuum step lies 0.26 ± 0.05 V from that of the stack with no layer, for an unknown cause. So the zero of these shifts is unsure by about that much, and those from the blank were mostly more negative than the measured ones.", "threshold_shift_of_all_cells_V": {"mean": 0.284, "standard_error": 0.077, "cells": 127, "mean_from_the_stack_with_no_layer": 0.555}, "r2SCAN": {"vacuum_step_hafnia_less_silica_eV": -1.045, "slab_gap_eV": 2.397, "highest_filled_state_shares": {"O": 0.95, "Si": 0.0, "Hf": 0.05, "V": 0.0, "Al": 0.0}, "lowest_empty_state_shares": {"O": 0.3, "Si": 0.01, "Hf": 0.01, "V": 0.68, "Al": 0.0}, "threshold_shift_V": -0.86, "largest_force_left_eV_per_angstrom": 0.109, "dopants": {"Al": {"effective_coordination_number": 4.12, "oxygen_bond_angstrom": 1.776, "share_of_its_oxygens_on_Si": 0.22, "share_of_its_oxygens_on_Hf": 0.78}, "V": {"effective_coordination_number": 4.03, "oxygen_bond_angstrom": 1.739, "share_of_its_oxygens_on_Si": 0.33, "share_of_its_oxygens_on_Hf": 0.67}}, "Si_O_Si_bridges": 44, "oxygens_on_one_Si": 8, "O_O_bonds": 0}, "structure_from_the_learned_potentials": {"cell_angstrom": [10.5, 10.5, 29.0], "elements": "O O O O O Si O Si O O O O Si O Si O Si O Si O O O O Si O Si Si Si O Si O O O Si O Si Si O Si Si O O Si O O Si O Si O O O O O O O Si Si O O O O Si O O O O O O Si O O Si O Hf O O O O Hf Hf O O Hf O O Hf O O Hf O Hf O O O O O Hf O Hf O O O O O O O Hf O O O Hf Hf Hf O O Hf O Hf Hf O O O Hf Hf Hf O O O O O O Hf Hf Hf O O Hf O O O O O O Hf V O O O O Al Al Al O V O Al O O O O Al O O O O Al", "tags": "0001011101010110011000000001011011100000001011011100110001011111101111011222212112112211212122221211222212212112211212122211112221121112111112121111111111111111111111", "positions_angstrom": [[1.98, 3.914, 8.021], [7.871, 2.614, 8.139], [5.545, 5.747, 6.643], [5.332, 7.951, 10.464], [4.013, 0.08, 6.062], [2.289, 1.978, 11.432], [1.445, 5.728, 12.812], [0.32, 5.802, 11.677], [9.98, 6.447, 5.261], [8.947, 2.458, 12.684], [4.756, 4.007, 8.41], [5.702, 1.951, 10.317], [0.583, 4.335, 8.75], [6.841, 9.985, 9.959], [4.082, 8.755, 11.11], [0.914, 9.46, 9.0], [7.845, 2.907, 6.524], [10.42, 7.446, 11.6], [2.27, 10.148, 9.493], [8.814, 4.104, 6.002], [8.344, 1.584, 5.688], [6.611, 7.559, 8.32], [1.002, 4.284, 5.607], [5.262, 9.753, 6.679], [1.362, 9.98, 6.486], [8.335, 0.04, 6.21], [10.143, 5.045, 6.101], [9.856, 1.462, 11.762], [5.351, 8.254, 6.055], [5.538, 4.796, 12.408], [10.137, 10.452, 12.316], [2.798, 0.661, 8.314], [9.476, 5.08, 12.257], [6.037, 0.474, 11.033], [0.712, 2.374, 11.576], [9.176, 7.733, 5.899], [5.084, 4.227, 6.841], [10.095, 8.07, 7.196], [2.203, 3.553, 6.433], [0.196, 9.522, 7.551], [6.27, 3.27, 6.273], [4.989, 9.603, 8.266], [3.307, 3.149, 14.011], [9.394, 0.018, 7.466], [9.039, 1.277, 10.352], [4.747, 3.283, 9.929], [2.123, 1.965, 6.128], [4.497, 7.384, 13.563], [6.758, 0.356, 12.488], [5.246, 4.512, 10.85], [6.756, 10.362, 6.55], [8.835, 9.25, 5.282], [3.517, 8.062, 12.427], [4.581, 10.292, 11.313], [10.26, 2.956, 8.923], [2.582, 0.539, 6.715], [6.294, 7.138, 6.772], [3.009, 8.79, 9.922], [7.734, 7.048, 6.091], [5.486, 8.547, 14.071], [8.202, 3.727, 10.466], [8.408, 3.886, 12.08], [7.005, 4.229, 12.775], [5.48, 6.336, 12.795], [2.116, 0.496, 10.839], [10.331, 5.324, 7.704], [3.226, 2.875, 10.446], [0.698, 5.161, 10.193], [8.783, 2.608, 9.451], [4.38, 4.072, 13.279], [3.7, 4.014, 6.024], [6.017, 8.761, 9.239], [2.861, 4.647, 17.642], [1.853, 7.359, 22.212], [5.351, 0.676, 23.739], [0.103, 0.989, 21.913], [5.35, 3.483, 23.677], [3.771, 7.211, 18.13], [8.854, 2.109, 22.206], [7.356, 1.02, 16.338], [9.157, 1.469, 16.889], [1.851, 0.676, 23.734], [3.409, 3.742, 19.604], [5.343, 1.16, 16.532], [5.355, 8.736, 23.685], [5.354, 7.36, 22.216], [6.67, 7.981, 17.806], [1.811, 2.559, 20.216], [3.604, 10.024, 23.311], [1.854, 7.845, 19.903], [0.105, 10.026, 23.309], [6.812, 2.821, 15.26], [3.603, 0.99, 21.919], [8.854, 5.924, 23.736], [5.348, 5.922, 23.739], [7.107, 8.768, 21.734], [5.12, 0.998, 18.556], [0.103, 6.242, 21.917], [9.793, 1.283, 18.681], [7.432, 5.436, 18.476], [1.852, 5.922, 23.732], [3.603, 6.243, 21.916], [1.849, 3.483, 23.672], [7.102, 6.244, 21.924], [3.548, 10.093, 18.269], [3.596, 3.512, 21.722], [0.1, 4.772, 23.301], [1.38, 8.53, 17.335], [0.103, 8.763, 21.731], [5.494, 7.483, 20.041], [2.056, 2.893, 16.797], [3.599, 4.773, 23.303], [5.352, 2.108, 22.21], [8.609, 2.219, 19.994], [8.533, 7.132, 15.741], [7.104, 10.026, 23.315], [5.369, 2.332, 20.105], [1.852, 2.108, 22.203], [7.166, 9.095, 19.588], [1.856, 8.734, 23.68], [8.852, 3.484, 23.675], [0.098, 3.514, 21.718], [1.931, 6.362, 18.086], [5.578, 6.218, 18.158], [10.444, 8.705, 19.254], [8.727, 7.524, 20.006], [7.101, 3.517, 21.724], [7.103, 0.994, 21.925], [8.855, 8.735, 23.688], [5.459, 4.83, 16.605], [1.742, 1.013, 16.43], [7.101, 4.774, 23.308], [7.152, 3.689, 19.607], [3.823, 8.634, 19.641], [6.56, 2.745, 17.864], [8.858, 0.677, 23.736], [10.366, 7.678, 16.079], [1.193, 6.159, 15.979], [5.204, 4.791, 19.518], [9.306, 4.587, 19.812], [10.359, 6.705, 18.187], [3.612, 8.766, 21.729], [0.864, 0.011, 18.898], [8.854, 7.362, 22.217], [9.902, 8.722, 12.693], [3.529, 6.633, 14.598], [5.378, 10.014, 19.965], [7.47, 9.8, 15.301], [2.87, 2.003, 12.962], [8.961, 6.057, 19.022], [0.464, 3.852, 19.913], [2.041, 5.727, 14.459], [9.292, 8.959, 17.387], [5.556, 3.144, 16.283], [0.147, 8.447, 14.194], [1.965, 10.2, 17.514], [8.984, 10.059, 19.751], [2.029, 3.917, 14.733], [3.559, 2.348, 18.129], [1.75, 5.117, 19.771], [6.86, 9.486, 13.61], [8.261, 8.562, 12.931], [3.941, 2.749, 15.451], [0.477, 3.016, 18.185], [7.012, 0.093, 18.114], [7.767, 8.47, 16.524]]}, "structure_after_r2SCAN": {"cell_angstrom": [10.5, 10.5, 29.0], "elements": "O O O O O Si O Si O O O O Si O Si O Si O Si O O O O Si O Si Si Si O Si O O O Si O Si Si O Si Si O O Si O O Si O Si O O O O O O O Si Si O O O O Si O O O O O O Si O O Si O Hf O O O O Hf Hf O O Hf O O Hf O O Hf O Hf O O O O O Hf O Hf O O O O O O O Hf O O O Hf Hf Hf O O Hf O Hf Hf O O O Hf Hf Hf O O O O O O Hf Hf Hf O O Hf O O O O O O Hf V O O O O Al Al Al O V O Al O O O O Al O O O O Al", "tags": "0001011101010110011000000001011011100000001011011100110001011111101111011222212112112211212122221211222212212112211212122211112221121112111112121111111111111111111111", "positions_angstrom": [[1.98, 3.914, 8.021], [7.871, 2.614, 8.139], [5.545, 5.747, 6.643], [5.374, 8.018, 10.476], [4.013, 0.08, 6.062], [2.348, 1.991, 11.393], [1.566, 5.83, 12.697], [0.404, 5.873, 11.605], [9.98, 6.447, 5.261], [9.028, 2.56, 12.669], [4.756, 4.007, 8.41], [5.792, 2.001, 10.267], [0.583, 4.335, 8.75], [6.893, 10.018, 9.887], [4.122, 8.835, 11.098], [0.914, 9.46, 9.0], [7.845, 2.907, 6.524], [10.507, 7.507, 11.441], [2.271, 10.149, 9.488], [8.814, 4.104, 6.002], [8.344, 1.584, 5.688], [6.611, 7.559, 8.32], [1.002, 4.284, 5.607], [5.262, 9.753, 6.679], [1.362, 9.98, 6.486], [8.335, 0.04, 6.21], [10.143, 5.045, 6.101], [9.908, 1.544, 11.741], [5.351, 8.254, 6.055], [5.634, 4.896, 12.302], [10.192, 10.534, 12.281], [2.798, 0.661, 8.314], [9.575, 5.173, 12.235], [6.108, 0.521, 10.96], [0.782, 2.427, 11.541], [9.176, 7.733, 5.899], [5.084, 4.227, 6.841], [10.095, 8.07, 7.196], [2.203, 3.553, 6.433], [0.196, 9.522, 7.551], [6.27, 3.27, 6.273], [4.989, 9.603, 8.266], [3.443, 3.192, 13.872], [9.394, 0.018, 7.466], [9.032, 1.332, 10.369], [4.806, 3.309, 9.91], [2.123, 1.965, 6.128], [4.608, 7.459, 13.515], [6.836, 0.399, 12.405], [5.354, 4.568, 10.756], [6.756, 10.362, 6.55], [8.835, 9.25, 5.282], [3.593, 8.195, 12.452], [4.635, 10.374, 11.238], [10.26, 2.956, 8.923], [2.582, 0.539, 6.715], [6.294, 7.138, 6.772], [3.027, 8.805, 9.929], [7.734, 7.048, 6.091], [5.632, 8.585, 14.034], [8.274, 3.812, 10.445], [8.499, 3.989, 12.054], [7.093, 4.362, 12.719], [5.547, 6.434, 12.672], [2.134, 0.507, 10.827], [10.331, 5.324, 7.704], [3.297, 2.886, 10.423], [0.754, 5.172, 10.158], [8.782, 2.646, 9.448], [4.455, 4.148, 13.113], [3.7, 4.014, 6.024], [6.046, 8.783, 9.222], [3.082, 4.732, 17.403], [2.088, 7.476, 21.953], [5.586, 0.793, 23.481], [0.338, 1.106, 21.655], [5.585, 3.6, 23.419], [3.991, 7.306, 17.893], [9.089, 2.226, 21.948], [7.594, 1.153, 16.09], [9.399, 1.573, 16.63], [2.086, 0.793, 23.476], [3.646, 3.851, 19.361], [5.576, 1.27, 16.286], [5.59, 8.853, 23.427], [5.589, 7.477, 21.958], [6.863, 8.116, 17.586], [2.039, 2.669, 19.958], [3.839, 10.142, 23.053], [2.09, 7.96, 19.664], [0.34, 10.144, 23.051], [7.018, 2.937, 15.012], [3.838, 1.108, 21.661], [9.088, 6.041, 23.478], [5.583, 6.04, 23.481], [7.342, 8.885, 21.476], [5.338, 1.102, 18.305], [0.338, 6.36, 21.659], [10.008, 1.368, 18.433], [7.658, 5.556, 18.232], [2.086, 6.04, 23.474], [3.838, 6.36, 21.658], [2.084, 3.6, 23.414], [7.337, 6.361, 21.666], [3.768, 10.19, 18.012], [3.831, 3.63, 21.464], [0.335, 4.889, 23.043], [1.612, 8.614, 17.058], [0.338, 8.88, 21.473], [5.721, 7.597, 19.797], [2.242, 2.979, 16.603], [3.834, 4.89, 23.045], [5.587, 2.226, 21.952], [8.839, 2.331, 19.733], [8.705, 7.227, 15.55], [7.339, 10.143, 23.057], [5.614, 2.449, 19.842], [2.087, 2.225, 21.945], [7.392, 9.224, 19.347], [2.091, 8.851, 23.422], [9.086, 3.602, 23.417], [0.333, 3.631, 21.46], [2.16, 6.454, 17.847], [5.8, 6.33, 17.92], [10.68, 8.812, 19.065], [8.939, 7.636, 19.763], [7.336, 3.634, 21.466], [7.338, 1.111, 21.667], [9.09, 8.852, 23.43], [5.675, 4.93, 16.367], [1.948, 1.108, 16.191], [7.336, 4.891, 23.05], [7.394, 3.807, 19.358], [4.055, 8.742, 19.385], [6.797, 2.862, 17.604], [9.093, 0.794, 23.478], [10.541, 7.735, 15.91], [1.323, 6.183, 15.812], [5.436, 4.911, 19.276], [9.531, 4.703, 19.573], [10.588, 6.825, 17.992], [3.846, 8.884, 21.471], [1.085, 0.098, 18.631], [9.089, 7.479, 21.958], [9.992, 8.78, 12.537], [3.668, 6.66, 14.534], [5.604, 10.127, 19.711], [7.68, 9.901, 15.109], [2.984, 2.001, 12.894], [9.179, 6.17, 18.791], [0.688, 3.962, 19.669], [2.187, 5.76, 14.323], [9.5, 9.053, 17.185], [5.775, 3.248, 16.055], [0.272, 8.487, 13.995], [2.188, 10.279, 17.25], [9.219, 10.176, 19.538], [2.155, 3.955, 14.568], [3.771, 2.436, 17.912], [1.979, 5.227, 19.534], [6.982, 9.518, 13.495], [8.355, 8.582, 12.776], [4.127, 2.843, 15.288], [0.67, 3.122, 17.966], [7.262, 0.229, 17.873], [7.974, 8.589, 16.325]]}, "run_times": ["melt and quench of 2 cells with the learned potential PET-MAD, 64 runs (166 atoms): 2,394 to 5,449 s each on 4 vCPUs (AMD EPYC, Intel Xeon).", "r²SCAN relaxation, 128 runs (166 atoms): 111 to 646 s each on 16 vCPUs (AMD EPYC, Intel Xeon).", "HSE06 single point, 4 runs (166 atoms): 408 to 1,117 s each on 16 vCPUs (AMD EPYC, Intel Xeon)."]}